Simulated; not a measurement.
{"formula": "SrAsS3", "space_group": "P2_1/c", "property": "infrared spectrum", "method": {"name": "r²SCAN+rVV10, from the harmonic vibrations at Γ and the Born charges, with the response to a field in r²SCAN", "program": "dft", "known_error": "In our tests of r²SCAN on 200 measured infrared and Raman lines of 41 crystals, half of the frequencies were within 1.6% and nine in ten within 7%, soft ones worst, but no intensity was compared with a measurement."}, "notes": ["By symmetry, the optical modes are 15Ag + 15Bg, seen in Raman spectra alone; and 14Au + 13Bu, seen in infrared spectra alone.", "Only a few kinds of bond are examined in naming a mode's motion, so it may also stretch others.", "The lines are at their harmonic, transverse frequencies. Stability away from Γ wasn't calculated. Intensities are areas, averaged over directions and for a mole of the formula as it's written. A relative one has the largest as 100, and is null where symmetry forbids the line. Brackets give the direction of the field that is absorbed. Only the main shares of the kinetic energy are given.", "The remaining notes are on the crystal's structure and ground state.", "The gap in r²SCAN+rVV10 is typically 20 to 30% too narrow, by our tests."], "values": {"infrared_active_lines": 27, "strongest_line_cm-1": 429, "its_intensity_km_per_mol": 201, "total_intensity_km_per_mol": 1110, "highest_polar_longitudinal_frequency_cm-1": 460, "lines": [{"frequency_cm-1": 67, "symmetry": "Bu (⊥ b)", "relative_intensity": 5, "raman_active": false, "kinetic_energy": "As 46%, S 30%, Sr 25%", "motion": "shifts As₂S₆ groups"}, {"frequency_cm-1": 67, "symmetry": "Bg", "relative_intensity": null, "raman_active": true, "kinetic_energy": "Sr 53%, S 33%"}, {"frequency_cm-1": 67, "symmetry": "Au (∥ b)", "relative_intensity": 0, "raman_active": false, "kinetic_energy": "As 42%, S 32%, Sr 26%", "motion": "shifts As₂S₆ groups"}, {"frequency_cm-1": 72, "symmetry": "Ag", "relative_intensity": null, "raman_active": true, "kinetic_energy": "Sr 65%, S 29%"}, {"frequency_cm-1": 78, "symmetry": "Au (∥ b)", "relative_intensity": 0, "raman_active": false, "kinetic_energy": "Sr 76%, S 20%"}, {"frequency_cm-1": 78, "symmetry": "Ag", "relative_intensity": null, "raman_active": true, "kinetic_energy": "Sr 62%, S 22%, As 16%"}, {"frequency_cm-1": 87, "symmetry": "Ag", "relative_intensity": null, "raman_active": true, "kinetic_energy": "Sr 89%"}, {"frequency_cm-1": 91, "symmetry": "Bg", "relative_intensity": null, "raman_active": true, "kinetic_energy": "Sr 54%, S 30%, As 15%"}, {"frequency_cm-1": 95, "symmetry": "Au (∥ b)", "relative_intensity": 2, "raman_active": false, "kinetic_energy": "As 61%, S 30%", "motion": "shifts As₂S₆ groups"}, {"frequency_cm-1": 99, "symmetry": "Bu (⊥ b)", "relative_intensity": 5, "raman_active": false, "kinetic_energy": "S 49%, Sr 33%, As 19%"}, {"frequency_cm-1": 106, "symmetry": "Bu (⊥ b)", "relative_intensity": 23, "raman_active": false, "kinetic_energy": "Sr 59%, As 30%"}, {"frequency_cm-1": 108, "symmetry": "Ag", "relative_intensity": null, "raman_active": true, "kinetic_energy": "S 54%, Sr 32%", "motion": "turns As₂S₆ groups"}, {"frequency_cm-1": 108, "symmetry": "Bg", "relative_intensity": null, "raman_active": true, "kinetic_energy": "S 46%, Sr 41%", "motion": "turns As₂S₆ groups"}, {"frequency_cm-1": 110, "symmetry": "Au (∥ b)", "relative_intensity": 19, "raman_active": false, "kinetic_energy": "Sr 53%, S 26%, As 22%"}, {"frequency_cm-1": 110, "symmetry": "Bg", "relative_intensity": null, "raman_active": true, "kinetic_energy": "Sr 85%"}, {"frequency_cm-1": 112, "symmetry": "Au (∥ b)", "relative_intensity": 0, "raman_active": false, "kinetic_energy": "Sr 49%, S 40%"}, {"frequency_cm-1": 114, "symmetry": "Bu (⊥ b)", "relative_intensity": 14, "raman_active": false, "kinetic_energy": "Sr 72%, S 19%"}, {"frequency_cm-1": 122, "symmetry": "Ag", "relative_intensity": null, "raman_active": true, "kinetic_energy": "S 50%, As 33%, Sr 17%", "motion": "turns As₂S₆ groups"}, {"frequency_cm-1": 127, "symmetry": "Au (∥ b)", "relative_intensity": 0, "raman_active": false, "kinetic_energy": "S 66%, Sr 26%", "motion": "bends As₂S₆ groups"}, {"frequency_cm-1": 132, "symmetry": "Bg", "relative_intensity": null, "raman_active": true, "kinetic_energy": "Sr 44%, S 33%, As 23%"}, {"frequency_cm-1": 136, "symmetry": "Bu (⊥ b)", "relative_intensity": 15, "raman_active": false, "kinetic_energy": "S 73%, Sr 19%", "motion": "bends As₂S₆ groups"}, {"frequency_cm-1": 137, "symmetry": "Bg", "relative_intensity": null, "raman_active": true, "kinetic_energy": "S 88%", "motion": "turns As₂S₆ groups"}, {"frequency_cm-1": 139, "symmetry": "Ag", "relative_intensity": null, "raman_active": true, "kinetic_energy": "S 74%", "motion": "turns As₂S₆ groups"}, {"frequency_cm-1": 158, "symmetry": "Bu (⊥ b)", "relative_intensity": 32, "raman_active": false, "kinetic_energy": "S 86%", "motion": "bends As₂S₆ groups"}, {"frequency_cm-1": 158, "symmetry": "Au (∥ b)", "relative_intensity": 1, "raman_active": false, "kinetic_energy": "S 85%", "motion": "bends As₂S₆ groups"}, {"frequency_cm-1": 162, "symmetry": "Bg", "relative_intensity": null, "raman_active": true, "kinetic_energy": "S 84%", "motion": "bends As₂S₆ groups"}, {"frequency_cm-1": 165, "symmetry": "Ag", "relative_intensity": null, "raman_active": true, "kinetic_energy": "S 86%", "motion": "bends As₂S₆ groups"}, {"frequency_cm-1": 166, "symmetry": "Au (∥ b)", "relative_intensity": 4, "raman_active": false, "kinetic_energy": "S 90%", "motion": "bends As₂S₆ groups"}, {"frequency_cm-1": 173, "symmetry": "Bu (⊥ b)", "relative_intensity": 10, "raman_active": false, "kinetic_energy": "S 91%", "motion": "bends As₂S₆ groups"}, {"frequency_cm-1": 176, "symmetry": "Ag", "relative_intensity": null, "raman_active": true, "kinetic_energy": "S 86%", "motion": "bends As₂S₆ groups"}, {"frequency_cm-1": 188, "symmetry": "Bg", "relative_intensity": null, "raman_active": true, "kinetic_energy": "S 82%", "motion": "bends As₂S₆ groups"}, {"frequency_cm-1": 190, "symmetry": "Au (∥ b)", "relative_intensity": 7, "raman_active": false, "kinetic_energy": "S 91%", "motion": "bends As₂S₆ groups"}, {"frequency_cm-1": 191, "symmetry": "Bu (⊥ b)", "relative_intensity": 22, "raman_active": false, "kinetic_energy": "S 81%, As 17%", "motion": "bends As₂S₆ groups"}, {"frequency_cm-1": 197, "symmetry": "Bg", "relative_intensity": null, "raman_active": true, "kinetic_energy": "S 86%", "motion": "bends As₂S₆ groups"}, {"frequency_cm-1": 197, "symmetry": "Ag", "relative_intensity": null, "raman_active": true, "kinetic_energy": "S 86%", "motion": "bends As₂S₆ groups"}, {"frequency_cm-1": 210, "symmetry": "Bu (⊥ b)", "relative_intensity": 45, "raman_active": false, "kinetic_energy": "S 85%", "motion": "bends As₂S₆ groups"}, {"frequency_cm-1": 211, "symmetry": "Ag", "relative_intensity": null, "raman_active": true, "kinetic_energy": "S 80%, As 15%", "motion": "bends As₂S₆ groups"}, {"frequency_cm-1": 211, "symmetry": "Bg", "relative_intensity": null, "raman_active": true, "kinetic_energy": "S 78%, As 21%", "motion": "bends As₂S₆ groups"}, {"frequency_cm-1": 216, "symmetry": "Au (∥ b)", "relative_intensity": 2, "raman_active": false, "kinetic_energy": "S 93%", "motion": "bends As₂S₆ groups"}, {"frequency_cm-1": 219, "symmetry": "Bu (⊥ b)", "relative_intensity": 27, "raman_active": false, "kinetic_energy": "S 83%", "motion": "bends As₂S₆ groups"}, {"frequency_cm-1": 222, "symmetry": "Au (∥ b)", "relative_intensity": 73, "raman_active": false, "kinetic_energy": "S 73%, As 18%", "motion": "bends As₂S₆ groups"}, {"frequency_cm-1": 224, "symmetry": "Ag", "relative_intensity": null, "raman_active": true, "kinetic_energy": "S 80%", "motion": "bends As₂S₆ groups"}, {"frequency_cm-1": 233, "symmetry": "Bg", "relative_intensity": null, "raman_active": true, "kinetic_energy": "S 88%", "motion": "bends As₂S₆ groups"}, {"frequency_cm-1": 285, "symmetry": "Bg", "relative_intensity": null, "raman_active": true, "kinetic_energy": "As 62%, S 38%", "motion": "stretches As–As"}, {"frequency_cm-1": 286, "symmetry": "Ag", "relative_intensity": null, "raman_active": true, "kinetic_energy": "As 62%, S 37%", "motion": "stretches As–As"}, {"frequency_cm-1": 379, "symmetry": "Au (∥ b)", "relative_intensity": 20, "raman_active": false, "kinetic_energy": "S 94%", "motion": "stretches As–S symmetrically"}, {"frequency_cm-1": 383, "symmetry": "Bu (⊥ b)", "relative_intensity": 18, "raman_active": false, "kinetic_energy": "S 95%", "motion": "stretches As–S symmetrically"}, {"frequency_cm-1": 408, "symmetry": "Bg", "relative_intensity": null, "raman_active": true, "kinetic_energy": "S 78%, As 22%", "motion": "stretches As–S symmetrically"}, {"frequency_cm-1": 410, "symmetry": "Ag", "relative_intensity": null, "raman_active": true, "kinetic_energy": "S 78%, As 22%", "motion": "stretches As–S symmetrically"}, {"frequency_cm-1": 425, "symmetry": "Ag", "relative_intensity": null, "raman_active": true, "kinetic_energy": "S 64%, As 35%", "motion": "stretches As–S antisymmetrically"}, {"frequency_cm-1": 429, "symmetry": "Bu (⊥ b)", "relative_intensity": 100, "raman_active": false, "kinetic_energy": "S 63%, As 37%", "motion": "stretches As–S antisymmetrically"}, {"frequency_cm-1": 431, "symmetry": "Bg", "relative_intensity": null, "raman_active": true, "kinetic_energy": "S 64%, As 36%", "motion": "stretches As–S antisymmetrically"}, {"frequency_cm-1": 437, "symmetry": "Au (∥ b)", "relative_intensity": 22, "raman_active": false, "kinetic_energy": "S 63%, As 37%", "motion": "stretches As–S antisymmetrically"}, {"frequency_cm-1": 438, "symmetry": "Ag", "relative_intensity": null, "raman_active": true, "kinetic_energy": "S 63%, As 37%", "motion": "stretches As–S antisymmetrically"}, {"frequency_cm-1": 448, "symmetry": "Bu (⊥ b)", "relative_intensity": 56, "raman_active": false, "kinetic_energy": "S 60%, As 39%", "motion": "stretches As–S antisymmetrically"}, {"frequency_cm-1": 448, "symmetry": "Bg", "relative_intensity": null, "raman_active": true, "kinetic_energy": "S 62%, As 38%", "motion": "stretches As–S antisymmetrically"}, {"frequency_cm-1": 450, "symmetry": "Au (∥ b)", "relative_intensity": 27, "raman_active": false, "kinetic_energy": "S 63%, As 37%", "motion": "stretches As–S antisymmetrically"}]}, "structure": {"cell": {"a": 6.844, "b": 7.701, "c": 11.459, "beta": 124.43}, "sites": [["Sr", "4e", 0.2102, 0.1172, 0.2512], ["As", "4e", 0.1433, 0.613, 0.0718], ["S", "4e", 0.0883, 0.1897, 0.9371], ["S", "4e", 0.2886, 0.6976, 0.9565], ["S", "4e", 0.3896, 0.0047, 0.7731]], "relaxed_in": "r²SCAN+rVV10", "starting_structure": "a calculated one from the Open Quantum Materials Database"}, "ground_state": {"method": "r²SCAN+rVV10", "program": "dft", "energy_above_hull_meV_per_atom": 0, "magnetic_order": "none"}, "notes_on_the_results": {"notes": ["The Born charges, as means over directions and each element's atoms, are 2.51 for Sr, 2.16 for As and −1.56 for S. A line's dipole needn't follow from the mean Born charges, since their principal values run from −2.29 to −1.11 for S."]}, "run_times": {"this_property": ["r²SCAN+rVV10 finite-difference Γ-point phonons with their ground state (20 atoms, 36 k-points): 5.2 min on 16 vCPUs (Intel Xeon).", "r²SCAN DFPT permittivity and Born charges with their ground state (20 atoms, 36 k-points, further k-points of its own for the field's response): 27 s on 16 vCPUs (Intel Xeon).", "Together these used 91 vCPU-minutes."]}}